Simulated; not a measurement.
{"formula": "BaBi2O6", "space_group": "P-31m", "property": "point defect", "of": {"defect": "Sn on Bi's site"}, "method": {"name": "r²SCAN supercell at one k-point, searched from several starting structures in PBEsol, relaxed in VASP, given its energies by single points in our DFT code, corrected for its size, and set against HSE06's band edges", "program": "VASP 6.6.1 for the supercells' structures, with our DFT code for their energies, our DFT code for the band edges and the permittivity, and pydefect 0.10.1 for the correction", "known_error": "Twenty-four acceptors' levels were 0.26 eV from measured ones on average, and mostly too deep, and localised holes were up to 0.8 eV too deep; formation energies were 0.5 eV off for Schottky and Frenkel pairs, nearly all in halides, and a like calculation of neutral oxygen vacancies was 0.8 eV off. All those tests but the oxygen vacancies' had VASP's energies for the supercells, and not our DFT code's. The cells weren't relaxed again in our DFT code, which would usually change the energies only slightly. A capture's relaxation and emission peak are more sensitive to that."}, "notes": ["Charges from +3 to −1 were calculated, in a supercell of 54 atoms whose images lie 9.7 Å apart. There, at one mean-value k-point, away from Γ, VASP relaxed 15 defect structures with PBEsol, and then, with r²SCAN, the best at each charge that the defect held. A relaxation stops, often at its first step in the second functional, once it is predicted to gain under 4 meV more in the first or 8 meV in the second, and that gain is counted. One that runs out of steps may have up to 50 meV left. The size correction (after Kumagai and Oba) uses a static permittivity of 8.3 to 13.0 by axis.", "Only the nearest neighbours are listed, so longer bonds may be left out. In such a compound of Bi, HSE06's gap may be too wide as well as too narrow, and the levels' depths err with it. The edges' error also passes into the formation energies of charged states, and of those with a shallow or localised carrier.", "The remaining notes are on the crystal's structure and ground state.", "The gap in r²SCAN is typically 20 to 30% too narrow, by our tests."], "caution": "Some of these results are doubtful; see the notes after them.", "structure": {"cell": {"a": 5.606, "c": 5.779}, "sites": [["Ba", "1a", 0, 0, 0], ["Bi", "2d", "1/3", "2/3", 0.5], ["O", "6k", 0.3805, 0, 0.295]], "relaxed_in": "r²SCAN", "starting_structure": "a calculated one, made by putting other elements into a structure from the Materials Project or the Crystallography Open Database and relaxing it with the learned potential PET-OMat"}, "values": {"host_band_gap_eV": 2.82, "stable_charges": null, "transition_levels": [{"charges": "+2/+1", "above_valence_band_eV": null, "below_conduction_band_eV": null}, {"charges": "+1/0", "above_valence_band_eV": null, "below_conduction_band_eV": null}, {"charges": "0/-1", "above_valence_band_eV": 1.47, "below_conduction_band_eV": 1.35, "kind": "hole localised at the defect"}], "formation_energy_with_fermi_level_at_valence_band_top_eV": {"+2": 0.39, "+1": null, "0": 1.5, "-1": 2.96}, "formation_energy_with_fermi_level_in_mid_gap_eV": null, "growth_for_these_energies": {"chemical_potentials_from_elements_at_0_K_eV": {"Sn": -5.43, "Bi": -3.02}, "in_equilibrium_with": ["solid Ba₂Bi₂O₇ (structure by analogy)", "solid Bi₄O₇ from the Materials Project", "solid Bi₂Sn₂O₇ from OQMD"]}, "unpaired_electrons": {"+2": 1, "0": 1, "-1": 0}, "capture_of_a_carrier": {"charge_before": 0, "captures": "electron", "zero_phonon_line_eV": 1.35, "relaxation_energy_eV": 1.25, "mean_phonon_energy_meV": 50, "huang_rhys_factor": 25.0, "classical_barrier_to_nonradiative_capture_eV": 0.0, "emission_peak_if_radiative_eV": null, "emission_width_at_300_K_eV": null}}, "ground_state": {"method": "r²SCAN", "program": "our DFT code", "energy_above_hull_meV_per_atom": 0, "magnetic_order": "none"}, "notes_on_the_results": {"notes": ["Aligned by the mean electrostatic potential, HSE06's valence-band top lies 0.74 eV below r²SCAN's, and its conduction-band bottom 0.20 eV above r²SCAN's, whose gap is 1.87 eV with the supercell's settings. These values leave out spin–orbit coupling, which widens the ground state's gap by 0.03 eV. Unless it is said below, a deep level stays put while those edges move, so its depth changes by that edge's shift.", "The formation energies and levels are from single points in our DFT code with r²SCAN, at the same k-point, on the structures that VASP relaxed: the perfect cell's and the defect's at charges of +3, +2, +1, 0 and −1, and also as the trapped hole distorts it. The elements' energies are our DFT code's too, as the chemical potentials are. The structures, the spins, the orbitals that decide which states count and the relaxation that follows a capture are VASP's. So are r²SCAN's own gap and band edges above, and the energy by which the perfect crystal traps a carrier, which therefore compares only roughly with the energies here.", "The level (+1/0) isn't given: a further electron may well be held like the one before it, but this method can't show how deeply. At the level (0/−1) the hole is localised on a pair of O that were 2.71 Å apart. Its energy is taken from the orbital that it empties, in the distorted cell with that orbital filled, since r²SCAN would spread it out, and moves with the valence-band top from r²SCAN to HSE06.", "At a charge of −1, it has 6 O at 2.08 Å, where Bi had 6 O at 2.11 Å. At a charge of +2, with one unpaired electron and 93% of the atoms' spin on two O, it has 6 O at 1.99 to 2.29 Å, where Bi had 6 O at 2.11 Å, and lies 0.6 Å off the site, and two O have formed a bond of 1.41 Å. At a charge of 0 the defect has the localised hole. It is shared by two O, which close from 2.71 to 2.40 Å and hold 45% of its orbital each.", "By these energies the crystal can't form from O₂ at 1000 K and 1 bar (−1.10 eV for O), so the growth that needs the least of that gas is taken, whether or not it is the best.", "At a charge of 0 the defect can capture an electron from the conduction-band bottom, which frees 1.35 eV. The atoms then move, by 3.4 amu^½ Å in mass-weighted distance, and give 1.25 eV to phonons, so the emission peaks at 0.10 eV. Of that relaxation, 0.33 eV is the correction for the cell's size, mostly for the ions' polarisation beyond it. The motion and its forces are only those within the cell. By the forces that set off that motion, the phonons' mean energy is 50 meV, and so the Huang–Rhys factor is 25. That makes the band 0.59 eV wide at half its height in the cold, and 0.68 eV at 300 K. The two states' parabolas cross 0.00 eV up, which is the classical barrier to capture without light. Any error in HSE06's gap passes into these energies. Stiff modes rule the phonons' mean energy, so the Huang–Rhys factor is a lower bound. By these energies so much of what the capture frees goes to phonons that it would hardly give light, so its peak and width are only for information. In our tests in GaN, this method's emission peaks were 0.15 to 0.9 eV too low.", "These further numbers aren't settled. A state at a charge of +1 isn't counted, since this method can't put a further, loosely held hole on the same footing as the trapped first one. If it is counted, then by r²SCAN's own states, at +3, +2, +1, 0 and −1, without the trapped one, (+2/+1) lies 0.69 eV above the valence-band top, and (+1/0) lies 0.76 eV above the valence-band top.", "There is only a bound on the energy at a charge of +1, so the levels on either side aren't settled, and nor is the energy in mid-gap. By this method a hole also traps itself in the perfect crystal, by 0.67 eV, so no more than the rest of its depth binds it to the defect.", "These numbers aren't settled, and are only for information. The charges that came out stable are +2, 0 and −1. With the Fermi level at the valence-band top, the formation energy came out at 3.00 eV or less at a charge of +1. A bound isn't a run's energy, but that of the next charge with a weakly bound carrier added. Counted from the valence-band top, the runs put the level (+2/0) at 0.56 eV. In mid-gap the formation energy came out at 1.50 eV.", "The remaining notes are on the crystal's structure and ground state.", "Learned potentials relaxed some other structures of this formula and put them higher, and DFT didn't calculate them, so one may still be lower."]}, "run_times": {"this_property": ["Our DFT code, HSE06 single point with band energies (9 atoms, 4×4×4 k-mesh, bands at 2 k-points): 25 s on 16 vCPUs (AMD EPYC).", "Our DFT code, r²SCAN single point with band energies, 2 runs (9 atoms, 5×5×5 k-mesh): 9 s (bands at 16 k-points) and 10 s (bands at 4 k-points) on 4 vCPUs.", "Our DFT code, r²SCAN DFPT Γ-point phonons, permittivity and Born charges with their ground state (9 atoms, 5×5×5 k-mesh, further k-points of its own for the field's response): 27 s on 16 vCPUs (AMD EPYC).", "pydefect, finite-size charge corrections, 25 runs: 2 to 3 s each on 4 vCPUs, summing to 56 s.", "Our DFT code, r²SCAN single point, 7 runs (54 atoms, 1 k-point): from 17 s (charged cell) to 39 s (spin-polarised, charged cell) on 4 vCPUs (Intel Xeon), summing to 3.1 min.", "Its runs, timed or not, include those on the perfect crystal, and any on an element, but not those behind its hull of competing phases."]}}